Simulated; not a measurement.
{"series": "surface segregation, as the dopant changes (its sublattice: cation sites; crystal: AlN; face: (0001)-2×2 with N adatoms; cover: H)", "what_changes": "the dopant", "about": "These values are gathered from the members' own records, and the series may have further members that aren't given here. A pair of members is compared in the methods that have both. The methods disagree on it if two put it in opposite orders, each by more than any stated margin, and it's otherwise too close to tell if one is within that margin. Signs are counted likewise. A percentage is null where the mean size is within the margin. Agreement between methods doesn't show that they're right.", "quantities": [{"quantity": "the segregation energy from a deep layer to the lowest site in the outermost layer of the atoms that it replaces, with any cover left in place, in eV", "methods_and_checks": ["Plane-wave PAW DFT on slabs in VASP 6.6.1, with no zero-point terms. The structures were relaxed with r²SCAN+rVV10, and any other method is a single point on those. This sort of step missed our check against measurements. Against 6 measured segregation enthalpies on Si(001) and Ge(001), r²SCAN+rVV10 was off by 0.29 eV on average (53% of their mean size), and too low in 4. On the same structures the error was 0.30 eV (53%) in HSE06-D3(BJ), 0.26 eV (47%) in rev-vdW-DF2, 0.28 eV (51%) in RPBE. Of 9 differences over 0.3 eV between those cases, r²SCAN+rVV10 had the right sign in 8, and was off by 0.39 eV (72%) on average. The references are all one laboratory's, from growth that may not have reached equilibrium, and no compound was checked. These checks, and any counts of repeated searches, are from calculations in our DFT code, another code. On our DFT code's structures for 81 cases, VASP's barriers and energies differed from that code's by a mean 0.016 eV in r²SCAN+rVV10 (1.4% of their mean size), by 0.009 eV or less in HSE06-D3(BJ) and RPBE (under 1%), and by 0.031 eV in rev-vdW-DF2 (3%). In the 38 quickest of 64 cases that were repeated whole, r²SCAN+rVV10's values differed by a median 0.013 eV (1%). But three of those searches ended with another path or site, and had values up to fourfold, or 1.5 eV, apart. RPBE has no dispersion term, so can put a state that dispersion binds, as it does a large adsorbed molecule, far too high. The methods' agreement is therefore also counted without it. "], "members": [{"member": "Ga", "r²SCAN+rVV10": -0.38, "HSE06-D3(BJ)": -0.38, "rev-vdW-DF2": -0.39, "RPBE": -0.4}, {"member": "In", "r²SCAN+rVV10": -1.05, "HSE06-D3(BJ)": -1.01, "rev-vdW-DF2": -1.0, "RPBE": -1.05}, {"member": "Y", "r²SCAN+rVV10": -2.31, "HSE06-D3(BJ)": -2.2, "rev-vdW-DF2": -2.09, "RPBE": -2.13}], "agreement": {"margin": 0.03, "all methods but RPBE": {"on_each_member's_sign": {"agree": 3, "disagree": 0}, "on_each_pair's_order": {"agree": 3, "disagree": 0}}, "all methods": {"on_each_member's_sign": {"agree": 3, "disagree": 0}, "on_each_pair's_order": {"agree": 3, "disagree": 0}}, "HSE06-D3(BJ) against r²SCAN+rVV10": {"on_each_member's_sign": {"agree": 3, "disagree": 0}, "on_each_pair's_order": {"agree": 3, "disagree": 0}, "mean_difference": 0.05, "mean_absolute_difference_as_percent_of_the_mean_size": 4.0, "mean_absolute_difference_in_changes_between_members_as_percent_of_their_mean_size": 5.7}, "rev-vdW-DF2 against r²SCAN+rVV10": {"on_each_member's_sign": {"agree": 3, "disagree": 0}, "on_each_pair's_order": {"agree": 3, "disagree": 0}, "mean_difference": 0.0867, "mean_absolute_difference_as_percent_of_the_mean_size": 7.5, "mean_absolute_difference_in_changes_between_members_as_percent_of_their_mean_size": 11.9}, "RPBE against r²SCAN+rVV10": {"on_each_member's_sign": {"agree": 3, "disagree": 0}, "on_each_pair's_order": {"agree": 3, "disagree": 0}, "mean_difference": 0.0533, "mean_absolute_difference_as_percent_of_the_mean_size": 5.3, "mean_absolute_difference_in_changes_between_members_as_percent_of_their_mean_size": 10.4}}}, {"quantity": "the segregation energy from a deep layer to the lowest site in the second outermost layer of the atoms that it replaces, with any cover left in place, in eV", "methods_and_checks": ["Plane-wave PAW DFT on slabs in VASP 6.6.1, with no zero-point terms. The structures were relaxed with r²SCAN+rVV10, and any other method is a single point on those. This sort of step missed our check against measurements. Against 6 measured segregation enthalpies on Si(001) and Ge(001), r²SCAN+rVV10 was off by 0.29 eV on average (53% of their mean size), and too low in 4. On the same structures the error was 0.30 eV (53%) in HSE06-D3(BJ), 0.26 eV (47%) in rev-vdW-DF2, 0.28 eV (51%) in RPBE. Of 9 differences over 0.3 eV between those cases, r²SCAN+rVV10 had the right sign in 8, and was off by 0.39 eV (72%) on average. The references are all one laboratory's, from growth that may not have reached equilibrium, and no compound was checked. These checks, and any counts of repeated searches, are from calculations in our DFT code, another code. On our DFT code's structures for 81 cases, VASP's barriers and energies differed from that code's by a mean 0.016 eV in r²SCAN+rVV10 (1.4% of their mean size), by 0.009 eV or less in HSE06-D3(BJ) and RPBE (under 1%), and by 0.031 eV in rev-vdW-DF2 (3%). In the 38 quickest of 64 cases that were repeated whole, r²SCAN+rVV10's values differed by a median 0.013 eV (1%). But three of those searches ended with another path or site, and had values up to fourfold, or 1.5 eV, apart. RPBE has no dispersion term, so can put a state that dispersion binds, as it does a large adsorbed molecule, far too high. The methods' agreement is therefore also counted without it. "], "members": [{"member": "Ga", "r²SCAN+rVV10": -0.25, "HSE06-D3(BJ)": -0.23, "rev-vdW-DF2": -0.24, "RPBE": -0.28}, {"member": "In", "r²SCAN+rVV10": -1.08, "HSE06-D3(BJ)": -1.03, "rev-vdW-DF2": -1.03, "RPBE": -1.08}, {"member": "Y", "r²SCAN+rVV10": -1.85, "HSE06-D3(BJ)": -1.72, "rev-vdW-DF2": -1.76, "RPBE": -1.85}], "agreement": {"margin": 0.03, "all methods but RPBE": {"on_each_member's_sign": {"agree": 3, "disagree": 0}, "on_each_pair's_order": {"agree": 3, "disagree": 0}}, "all methods": {"on_each_member's_sign": {"agree": 3, "disagree": 0}, "on_each_pair's_order": {"agree": 3, "disagree": 0}}, "HSE06-D3(BJ) against r²SCAN+rVV10": {"on_each_member's_sign": {"agree": 3, "disagree": 0}, "on_each_pair's_order": {"agree": 3, "disagree": 0}, "mean_difference": 0.0667, "mean_absolute_difference_as_percent_of_the_mean_size": 6.3, "mean_absolute_difference_in_changes_between_members_as_percent_of_their_mean_size": 6.9}, "rev-vdW-DF2 against r²SCAN+rVV10": {"on_each_member's_sign": {"agree": 3, "disagree": 0}, "on_each_pair's_order": {"agree": 3, "disagree": 0}, "mean_difference": 0.05, "mean_absolute_difference_as_percent_of_the_mean_size": 4.7, "mean_absolute_difference_in_changes_between_members_as_percent_of_their_mean_size": 5.0}, "RPBE against r²SCAN+rVV10": {"on_each_member's_sign": {"agree": 3, "disagree": 0}, "on_each_pair's_order": {"agree": 3, "disagree": 0}, "mean_difference": -0.01, "mean_absolute_difference_as_percent_of_the_mean_size": 0.9, "mean_absolute_difference_in_changes_between_members_as_percent_of_their_mean_size": 1.9}}}]}